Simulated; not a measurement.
{"formula": "Hf5Ge3", "space_group": "P6_3/mcm", "property": "phonon spectrum", "method": {"name": "harmonic phonons by finite displacements in r²SCAN", "program": "The DFT code for the forces and phonopy 4.13 for the interpolation, with our own scripts for the force constants and sums", "known_error": "In our tests on crystals that r²SCAN makes metals without moments, the entropy at 298 K was typically 2% from the measured one and at worst 13% too low (13 crystals), the highest optical frequency at Γ, without any longitudinal shift, typically 4% and at worst 14% (14), and the zone's boundary wasn't tested."}, "notes": ["The force constants are from frozen waves at 4 distinct wavevectors, on a superlattice that is at least 11 Å across.", "The electrons are smeared by 0.15 eV, which weakens any anomaly that comes from the Fermi surface.", "The sums over the modes are given whether or not the crystal survives to each temperature, and leave out anharmonicity, thermal expansion and the electrons' part.", "The k-points can move a metal's low modes far: in our tests a denser mesh raised one by half in one metal, and made a large imaginary one real in another.", "An instability that the Fermi surface causes between the calculated wavevectors could be missed, as could a weak one to a uniform strain.", "The Debye temperature is that of a Debye spectrum with the same mean frequency, and can lie far from the usual one, which rests on the sound waves.", "The dispersion's lines are in the reciprocal axes of the conventional cell, and run from Γ up to the wave that doubles the primitive cell. A point with * is interpolated, which is least sure for the lowest branches, and can make a real mode imaginary.", "The values leave out spin–orbit coupling."], "values": {"has_imaginary_modes": false, "highest_frequency_cm-1": 258, "optical_frequencies_at_gamma_cm-1": [76, 76, 85, 85, 90, 90, 96, 97, 106, 106, 109, 110, 110, 113, 113, 115, 115, 124, 130, 132, 132, 135, 135, 137, 137, 160, 167, 167, 182, 192, 192, 204, 206, 208, 217, 217, 222, 222, 231, 236, 236, 236, 236, 238, 258], "frequencies_at_zone_boundary_cm-1": {"M": [49, 52, 65, 70, 79, 80, 87, 89, 90, 90, 94, 98, 102, 103, 109, 110, 111, 112, 113, 113, 115, 125, 129, 134, 138, 139, 139, 140, 163, 164, 166, 187, 193, 194, 199, 201, 209, 211, 214, 219, 222, 223, 229, 239, 240, 246, 250, 250], "A": [72, 72, 72, 72, 88, 88, 93, 93, 93, 93, 101, 101, 107, 107, 107, 107, 113, 113, 113, 113, 122, 122, 143, 143, 143, 143, 143, 143, 155, 155, 171, 171, 171, 171, 175, 175, 208, 208, 222, 222, 222, 222, 236, 236, 236, 236, 246, 246], "L": [78, 78, 83, 83, 88, 88, 89, 89, 93, 93, 99, 99, 101, 101, 109, 109, 113, 113, 114, 114, 126, 126, 129, 129, 143, 143, 152, 152, 154, 154, 171, 171, 172, 172, 173, 173, 208, 208, 217, 217, 220, 220, 237, 237, 241, 241, 242, 242]}, "dispersion_cm-1": {"(ζ, 0, 0)": {"ζ = 0": [0, 0, 0, 76, 76, 85, 85, 91, 91, 96, 97, 106, 106, 109, 110, 110, 113, 113, 115, 115, 124, 130, 132, 132, 135, 135, 137, 137, 160, 167, 167, 182, 192, 192, 204, 206, 208, 217, 217, 222, 222, 231, 236, 236, 236, 236, 238, 258], "ζ = 1/4*": [29, 31, 55, 75, 78, 81, 81, 86, 93, 96, 98, 99, 102, 106, 110, 110, 111, 112, 113, 114, 127, 128, 131, 131, 132, 138, 140, 141, 161, 166, 166, 185, 192, 193, 202, 204, 206, 216, 218, 220, 221, 223, 231, 237, 239, 243, 244, 255], "ζ = 1/2": [49, 52, 65, 70, 79, 80, 87, 89, 90, 90, 94, 98, 102, 103, 109, 110, 111, 112, 113, 113, 115, 125, 129, 134, 138, 139, 139, 140, 163, 164, 166, 187, 193, 194, 199, 201, 209, 211, 214, 219, 222, 223, 229, 239, 240, 246, 250, 250]}, "(ζ, ζ, 0)": {"ζ = 0": [0, 0, 0, 76, 76, 85, 85, 91, 91, 96, 97, 106, 106, 109, 110, 110, 113, 113, 115, 115, 124, 130, 132, 132, 135, 135, 137, 137, 160, 167, 167, 182, 192, 192, 204, 206, 208, 217, 217, 222, 222, 231, 236, 236, 236, 236, 238, 258], "ζ = 1/3*": [59, 59, 66, 66, 69, 74, 87, 87, 92, 92, 92, 99, 108, 109, 109, 110, 110, 110, 120, 120, 121, 121, 125, 127, 133, 133, 138, 146, 163, 163, 165, 190, 190, 195, 200, 204, 204, 209, 215, 215, 224, 224, 233, 238, 238, 246, 250, 250], "ζ = 1/2": [49, 52, 65, 70, 79, 80, 87, 89, 90, 90, 94, 98, 102, 103, 109, 110, 111, 112, 113, 113, 115, 125, 129, 134, 138, 139, 139, 140, 163, 164, 166, 187, 193, 194, 199, 201, 209, 211, 214, 219, 222, 223, 229, 239, 240, 246, 250, 250]}, "(0, 0, ζ)": {"ζ = 0": [0, 0, 0, 76, 76, 85, 85, 91, 91, 96, 97, 106, 106, 109, 110, 110, 113, 113, 115, 115, 124, 130, 132, 132, 135, 135, 137, 137, 160, 167, 167, 182, 192, 192, 204, 206, 208, 217, 217, 222, 222, 231, 236, 236, 236, 236, 238, 258], "ζ = 1/4*": [40, 40, 65, 84, 84, 87, 87, 89, 89, 91, 98, 103, 106, 106, 110, 110, 113, 114, 114, 114, 124, 124, 124, 133, 136, 136, 144, 144, 162, 165, 165, 175, 185, 185, 192, 199, 208, 217, 219, 219, 223, 223, 236, 236, 236, 236, 241, 252], "ζ = 1/2": [72, 72, 72, 72, 88, 88, 93, 93, 93, 93, 101, 101, 107, 107, 107, 107, 113, 113, 113, 113, 122, 122, 143, 143, 143, 143, 143, 143, 155, 155, 171, 171, 171, 171, 175, 175, 208, 208, 222, 222, 222, 222, 236, 236, 236, 236, 246, 246]}}, "density_of_states": {"bin_width_cm-1": 20, "percent_of_modes": [0, 1, 2, 5, 17, 17, 13, 4, 9, 6, 10, 11, 6]}, "mean_frequency_cm-1": 148, "mean_frequency_by_element_cm-1": {"Hf": 123, "Ge": 190}, "debye_temperature_of_the_mean_frequency_K": 284, "widest_gap_cm-1": 0, "zero_point_energy_meV_per_atom": 27.5, "vibrational_free_energy_meV_per_atom": {"50 K": 27, "100 K": 23, "200 K": 2, "298 K": -30, "600 K": -172, "1000 K": -420}, "vibrational_entropy_J_per_K_mol_atoms": {"50 K": 3.7, "100 K": 12.7, "200 K": 26.7, "298 K": 36.0, "600 K": 53.0, "1000 K": 65.6}, "isochoric_heat_capacity_J_per_K_mol_atoms": {"50 K": 8.3, "100 K": 17.2, "200 K": 22.5, "298 K": 23.8, "600 K": 24.6, "1000 K": 24.8}, "isochoric_specific_heat_at_298_K_J_per_g_K": 0.171, "mean_on_site_force_constant_N_per_m": {"Hf": 179, "Ge": 165}, "rms_displacement_along_one_axis_at_298_K_Å": {"Hf": 0.064, "Ge": 0.067}, "rms_displacement_along_one_axis_at_0_K_Å": {"Hf": 0.03, "Ge": 0.037}, "rms_displacement_by_axis_at_298_K_Å": {"Hf": {"c": 0.067, "perpendicular to c": 0.062}, "Ge": {"c": 0.076, "perpendicular to c": 0.063}}}, "structure": {"cell": {"a": 7.96, "c": 5.53}, "sites": [["Hf", "4d", "1/3", "2/3", 0], ["Hf", "6g", 0.2525, 0, 0.25], ["Ge", "6g", 0.6109, 0, 0.25]], "relaxed_in": "r²SCAN", "starting_structure": "a calculated one from the Materials Project"}, "ground_state": {"method": "r²SCAN", "program": "dft", "energy_above_hull_meV_per_atom": 8, "magnetic_order": "none"}, "notes_on_the_results": {"notes": ["The zone's boundary is listed only where a wave doubles the cell. The softest mode there has 80% of its kinetic energy on Hf and 20% on Ge, and moves the atoms mostly along c.", "The spectrum has no gap wider than 6 cm⁻¹."]}, "run_times": {"this_property": ["r²SCAN single point, 25 runs: from 25 s (16 atoms, 480 k-points) to 9.4 min (32 atoms, 240 k-points) on 16 vCPUs (AMD EPYC), summing to 2.5 h.", "phonopy, phonon spectrum and thermal properties from given force constants (16 atoms): 1 s on 4 vCPUs (AMD EPYC).", "phonopy, phonon density of states from given force constants (16 atoms): 1 s on 4 vCPUs (AMD EPYC).", "phonopy, phonon dispersion from given force constants (16 atoms): 2 s on 4 vCPUs (AMD EPYC).", "Together these used 39 vCPU-hours."]}}